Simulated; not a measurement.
{"formula": "Sn2MoO6", "space_group": "P4_2/mnm", "property": "refractive index and optical absorption", "method": {"name": "r²SCAN+U by independent particles, moved to HSE06's gap, without excitons, local fields, phonons or spin–orbit coupling", "program": "dft", "known_error": "We have no test on magnets, and in our tests on 54 other crystals with direct gaps over 1.2 eV, it missed the refractive index measured below the gap by 3% on average."}, "notes": ["In a magnet one shift for all transitions is crude, and those within an ion's own shell, which colour many such crystals, are missing.", "Spin–orbit coupling, which is left out, may change the gap and this spectrum.", "The onsets share the error of HSE06's gap. In our one test on a magnet of a 4d or 5d metal HSE06's gap was about 2 eV wider than the measured one, and in 44 magnetic insulators of 3d metals it missed by 0.7 eV on average.", "The remaining notes are on the crystal's structure and ground state.", "The gap in r²SCAN+U may be too narrow, but a U on Mo or W can also open a gap in a crystal that is really a metal.", "r²SCAN+U can choose the wrong magnetic order, or give one to a crystal that really has none."], "caution": "Some of these results are doubtful; see the notes after them.", "structure": {"cell": {"a": 4.725, "c": 9.626}, "sites": [["Sn", "4e", 0, 0, 0.3329], ["Mo", "2a", 0, 0, 0], ["O", "4f", 0.3011, 0.3011, 0], ["O", "8j", 0.3061, 0.3061, 0.3344]], "relaxed_in": "r²SCAN+U (U = 2.7 eV on Mo)", "starting_structure": "a calculated one from the Alexandria database"}, "values": {"refractive_index_at_long_wavelengths": 2.15, "electronic_permittivity": 4.63, "refractive_index_at_589_nm": 2.23, "refractive_index_at_589_nm_by_polarisation": {"across c": 2.2, "along c": 2.29}, "birefringence_at_long_wavelengths": 0.115, "birefringence_at_589_nm": 0.104, "abbe_number": null, "onset_of_direct_absorption_at_1_per_μm_eV": 2.01, "onset_above_band_gap_eV": 0.1, "onset_of_direct_absorption_at_10_per_μm_eV": 3.94, "direct_absorption_at_589_nm_per_μm": 0.96, "efficiency_of_an_ideal_solar_cell_0.5_μm_thick_by_direct_absorption_percent": 11.1}, "ground_state": {"method": "r²SCAN+U", "program": "dft", "energy_above_hull_meV_per_atom": 17, "magnetic_order": "antiferromagnetic"}, "notes_on_the_results": {"notes": ["Every transition is moved up by 0.33 eV, which makes the least direct gap 1.92 eV, as in HSE06. That is also its band gap, to within 0.02 eV.", "The transition across r²SCAN+U's least direct gap is weak: its Kane energy 2|p|²/m is 0.02 eV, as a mean over polarisations (0.00 across c and 0.05 along c). No transition at that point up to 3.0 eV higher has a mean Kane energy of 1 eV.", "Some polarisation reaches 1 per μm at 1.94 eV, and at 2.29 eV all of them do, a spread of 0.35 eV. By axis, it is first reached at 2.28 eV across c and 1.94 eV along c.", "Up to 9 eV, the mean ε₂, smoothed, has peaks of 0.23 at 2.2 eV, 3.2 at 4.2 eV, 4.6 at 6.1 eV and 4.8 at 8.7 eV.", "Light of 589 nm lies above the direct gap, so the index there is the real part of a complex one, which we haven't tested and which can change fast with the wavelength. The mean index rises by 0.0064 from 656 to 486 nm, for an Abbe number of 191.5, which doesn't count, since the crystal absorbs at or near those wavelengths.", "Sunlight (AM1.5G) offers 16.7 mA/cm² above the band gap of 1.91 eV, of which a film 500 nm thick on a mirror, with no reflection at its front, absorbs 7.6. With only the radiative loss of a perfect absorber with that gap, a film's efficiency would be 11.1%.", "The order of its spins splits polarisations that the given structure makes alike, so the spread of the onsets is unsure, and the birefringence may owe something to that order.", "HSE06 can hold up moments and open a false gap in a compound of a 4d or 5d metal that is really a metal, as many ruthenates and molybdates are."]}, "run_times": {"this_property": ["HSE06 single point with band energies, 2 runs (36 atoms, 45 k-points, bands at 2 k-points, spin-polarised): 5.9 to 10 min each on 32 vCPUs (Intel Xeon).", "PBEsol+U single point, 2 runs (36 atoms, 12 k-points, spin-polarised): 29 to 32 s each on 4 vCPUs (Intel Xeon).", "PBEsol+U search for the lowest filling of the orbitals (36 atoms, 12 k-points, spin-polarised, light settings): 2.0 min on 4 vCPUs (AMD EPYC).", "r²SCAN+U single point with independent-particle optics, 2 runs (36 atoms, 96 k-points, spin-polarised): 94 s (1 k-point for the optics, 69 empty bands) and 55 min (118 empty bands) on 16 vCPUs.", "Together these used 24 vCPU-hours."]}}